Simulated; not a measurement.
{"formula": "Ag2S2O7", "space_group": "C2/m", "property": "spin–orbit splittings at the band edges", "method": {"name": "r²SCAN with spin–orbit coupling", "program": "dft", "known_error": "In our tests on 11 semiconductors with no atom heavier than tellurium, r²SCAN's split-off energies were typically 5% under the measured ones (in Carrier and Wei, arXiv:cond-mat/0403409), while its gaps are usually too narrow, and its spin splittings have had only one test against measurement (Sakano et al., arXiv:1205.3005)."}, "notes": ["The bands, and so the gap, were made self-consistent with spin–orbit coupling, with no atom moved.", "The crystal has an inversion, which with time reversal keeps every level twofold, so no band's spins are split.", "Coordinates of k are in the reciprocal axes of the conventional cell.", "The remaining notes are on the crystal's structure and ground state.", "r²SCAN puts Cu's and Ag's filled d levels too high, so such a compound's gap is typically 0.8 to 1.5 eV too narrow, and can close."], "caution": "The crystal's structure or ground state is in some doubt; see the notes after the results.", "structure": {"cell": {"a": 7.019, "b": 9.334, "c": 4.738, "beta": 100.05}, "sites": [["Ag", "4g", 0, 0.3024, 0], ["S", "4i", 0.213, 0, 0.4194], ["O", "2c", 0, 0, 0.5], ["O", "4i", 0.3428, 0, 0.6938], ["O", "8j", 0.221, 0.1308, 0.256]], "relaxed_in": "r²SCAN", "starting_structure": "a calculated one from the Alexandria database"}, "values": {"r²SCAN_gap_without_the_coupling_eV": 2.63, "r²SCAN_gap_with_the_coupling_eV": 2.6, "valence_top_at": "near k = (0.07, 0, 0.46)", "conduction_bottom_at": "Γ", "valence_spin_splitting_meV": 0, "valence_spin_splitting_coefficient_α_eV_Å": 0, "conduction_spin_splitting_meV": 0, "conduction_spin_splitting_coefficient_α_eV_Å": 0}, "ground_state": {"method": "r²SCAN", "program": "dft", "energy_above_hull_meV_per_atom": 60, "magnetic_order": "none"}, "notes_on_the_results": {"notes": ["Without the coupling, neither edge is a threefold level that lies clear of the other bands, so no split-off energy is given.", "The remaining notes are on the crystal's structure and ground state.", "The crystal lies 60 meV per atom above another structure of this formula, one from the Materials Project in space group P-1."]}, "run_times": {"this_property": ["r²SCAN+SOC single point with band energies (11 atoms, 75 k-points, with a search for the band edges over many further k-points): 9 s on 16 vCPUs (AMD EPYC)."]}}